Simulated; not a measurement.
{"formula": "InGa7O12", "space_group": "P-1", "property": "phonon spectrum", "method": {"name": "harmonic phonons by finite displacements in r²SCAN", "program": "The DFT code for the forces and phonopy 4.13 for the interpolation, with our own scripts for the force constants and sums", "known_error": "In our tests of r²SCAN on insulators without moments, the highest optical frequency at Γ, without any longitudinal shift, was typically 1.3% from the measured one (91 crystals) and the entropy at 298 K 1.2% (62), with nine in ten within about 6 and 4%, but one soft polar mode was 30% too low."}, "notes": ["The force constants are from frozen waves at 8 distinct wavevectors, on a superlattice that is at least 15 Å across.", "The LO–TO splitting is from Born charges and ε∞ found by perturbation theory with r²SCAN.", "The optical frequencies at Γ are without the shift of the longitudinal modes.", "The sums over the modes are given whether or not the crystal survives to each temperature, and leave out anharmonicity and thermal expansion.", "An instability between the calculated wavevectors could be missed, as could a weak one to a uniform strain.", "The Debye temperature is that of a Debye spectrum with the same mean frequency, and can lie far from the usual one, which rests on the sound waves.", "The dispersion's lines are in the reciprocal axes of the conventional cell, and run from Γ up to the wave that doubles the primitive cell. A point with * is interpolated, which is least sure for the lowest branches, and can make a real mode imaginary. At ζ = 0 the longitudinal modes have their shift for that direction. Only the lowest and the highest modes are listed, and … stands for the rest.", "Wavevectors q are in the reciprocal axes of the conventional cell.", "The remaining notes are on the crystal's structure and ground state.", "The gap in r²SCAN is typically 20 to 30% too narrow, by our tests."], "structure": {"cell": {"a": 7.648, "b": 7.747, "c": 8.508, "alpha": 72.23, "beta": 75.52, "gamma": 67.08}, "sites": [["In", "2i", 0.0227, 0.2895, 0.2882], ["Ga", "2i", 0.0923, 0.0959, 0.7071], ["Ga", "2i", 0.1645, 0.6662, 0.0469], ["Ga", "2i", 0.2274, 0.4593, 0.4589], ["Ga", "2i", 0.2801, 0.0402, 0.0355], ["Ga", "2i", 0.3498, 0.8414, 0.4509], ["Ga", "2i", 0.4175, 0.4071, 0.7948], ["Ga", "2i", 0.4774, 0.2107, 0.2099], ["O", "2i", 0.0352, 0.3173, 0.536], ["O", "2i", 0.0561, 0.2724, 0.0384], ["O", "2i", 0.1259, 0.8711, 0.1334], ["O", "2i", 0.1369, 0.8988, 0.6093], ["O", "2i", 0.2163, 0.4606, 0.6877], ["O", "2i", 0.2259, 0.4456, 0.2201], ["O", "2i", 0.3023, 0.0197, 0.8104], ["O", "2i", 0.3021, 0.0537, 0.2687], ["O", "2i", 0.3708, 0.6182, 0.8786], ["O", "2i", 0.3724, 0.6361, 0.3702], ["O", "2i", 0.4452, 0.2248, 0.4411], ["O", "2i", 0.4649, 0.1912, 0.973]], "relaxed_in": "r²SCAN", "starting_structure": "an ordered model of a disordered alloy, made by putting other elements into a structure from the Materials Project or the Crystallography Open Database and relaxing it with the learned potential PET-OMat"}, "values": {"has_imaginary_modes": false, "highest_frequency_cm-1": 797, "optical_frequencies_at_gamma_cm-1": [90, 110, 114, 120, 125, 132, 132, 135, 137, 144, 145, 146, 150, 151, 153, 154, 159, 165, 169, 171, 174, 177, 180, 191, 192, 194, 196, 205, 207, 209, 216, 226, 233, 235, 245, 247, 248, 260, 261, 264, 265, 274, 274, 278, 287, 292, 298, 298, 302, 304, 310, 319, 323, 323, 324, 336, 336, 343, 345, 348, 350, 358, 377, 381, 391, 398, 399, 404, 408, 413, 427, 432, 442, 446, 453, 454, 456, 464, 477, 503, 512, 523, 536, 546, 566, 568, 579, 586, 594, 598, 603, 605, 608, 617, 634, 642, 646, 648, 649, 649, 660, 662, 668, 668, 687, 687, 698, 703, 716, 723, 726, 731, 734, 747, 750, 752, 760], "highest_longitudinal_frequency_at_gamma_cm-1": 786, "frequencies_at_zone_boundary_cm-1": {"q = (1/2, 0, 0)": [68, 74, 90, 93, 105, 119, 123, 126, 128, 132, 132, 136, 140, 141, 142, 147, 151, 152, 153, 155, 158, 161, 164, 168, 177, 180, 185, 186, 196, 196, 201, 217, 218, 224, 225, 230, 233, 235, 253, 255, 257, 262, 267, 267, 271, 273, 287, 288, 292, 295, 305, 307, 314, 315, 319, 320, 322, 328, 332, 332, 341, 346, 354, 365, 369, 373, 380, 387, 388, 396, 396, 404, 427, 427, 437, 438, 446, 446, 456, 464, 488, 489, 521, 526, 529, 535, 559, 566, 576, 577, 592, 592, 593, 595, 608, 611, 619, 630, 644, 644, 647, 648, 657, 659, 674, 682, 688, 689, 694, 701, 705, 710, 722, 723, 731, 738, 744, 744, 776, 776], "q = (0, 1/2, 1/2)": [69, 77, 83, 85, 96, 96, 102, 111, 122, 127, 128, 130, 131, 139, 141, 143, 148, 154, 159, 163, 166, 178, 178, 184, 185, 188, 189, 190, 194, 201, 202, 204, 213, 228, 230, 235, 237, 238, 240, 240, 247, 261, 268, 274, 280, 282, 286, 290, 296, 299, 302, 304, 312, 314, 317, 320, 322, 323, 332, 339, 342, 347, 350, 360, 362, 380, 380, 393, 398, 400, 412, 413, 426, 427, 433, 433, 443, 451, 462, 463, 465, 473, 497, 511, 525, 564, 564, 574, 578, 583, 588, 592, 600, 603, 606, 608, 624, 627, 638, 639, 641, 643, 648, 654, 667, 671, 692, 699, 702, 706, 713, 717, 720, 728, 735, 738, 738, 745, 760, 782], "q = (1/2, 0, 1/2)": [69, 77, 84, 91, 96, 104, 108, 116, 116, 120, 121, 128, 136, 139, 142, 145, 146, 151, 155, 160, 164, 176, 181, 184, 185, 189, 190, 190, 194, 198, 212, 216, 219, 222, 227, 229, 235, 238, 250, 254, 256, 259, 260, 273, 276, 280, 284, 285, 288, 296, 304, 307, 316, 317, 319, 323, 324, 327, 331, 338, 342, 344, 350, 355, 356, 377, 378, 382, 390, 391, 400, 404, 426, 433, 437, 442, 444, 449, 460, 464, 468, 469, 505, 522, 527, 544, 551, 572, 579, 590, 593, 595, 601, 605, 606, 619, 621, 628, 640, 641, 642, 643, 654, 667, 674, 682, 683, 692, 699, 702, 705, 714, 719, 719, 732, 734, 738, 749, 754, 797], "q = (1/2, 1/2, 0)": [71, 86, 92, 99, 105, 107, 110, 116, 117, 129, 131, 134, 137, 140, 146, 146, 152, 155, 159, 160, 162, 168, 170, 176, 181, 182, 186, 188, 195, 198, 205, 218, 218, 222, 227, 227, 228, 231, 238, 243, 251, 264, 265, 269, 272, 280, 282, 288, 291, 297, 300, 300, 305, 309, 313, 316, 324, 326, 332, 337, 347, 350, 356, 361, 366, 388, 393, 394, 397, 408, 409, 410, 418, 426, 433, 440, 452, 455, 464, 470, 474, 495, 506, 518, 527, 536, 540, 570, 578, 587, 595, 598, 598, 605, 609, 612, 619, 634, 639, 646, 646, 646, 647, 648, 660, 668, 689, 693, 702, 705, 714, 716, 717, 719, 736, 738, 743, 756, 763, 769], "q = (0, 0, 1/2)": [71, 73, 80, 84, 100, 113, 122, 125, 126, 130, 137, 138, 143, 145, 147, 150, 152, 152, 157, 160, 160, 166, 166, 171, 173, 177, 180, 185, 189, 189, 199, 206, 216, 220, 226, 232, 240, 243, 260, 261, 262, 264, 264, 269, 276, 278, 285, 287, 290, 293, 305, 305, 315, 316, 321, 324, 326, 326, 334, 338, 340, 346, 346, 353, 367, 372, 387, 392, 395, 397, 400, 406, 418, 418, 442, 443, 446, 447, 456, 466, 484, 484, 498, 504, 521, 527, 559, 563, 583, 584, 595, 595, 606, 608, 611, 617, 624, 636, 640, 644, 647, 647, 653, 655, 672, 681, 682, 684, 704, 707, 711, 711, 724, 730, 732, 734, 744, 752, 760, 770], "q = (0, 1/2, 0)": [74, 75, 90, 91, 102, 110, 124, 126, 129, 129, 133, 133, 137, 141, 145, 146, 147, 151, 154, 159, 165, 166, 169, 171, 178, 181, 186, 187, 191, 194, 196, 207, 215, 217, 229, 235, 238, 240, 244, 250, 256, 260, 264, 265, 273, 282, 287, 290, 295, 295, 306, 307, 315, 318, 322, 328, 330, 331, 334, 334, 342, 343, 349, 350, 364, 370, 385, 388, 395, 401, 408, 415, 419, 426, 433, 448, 448, 452, 458, 458, 482, 491, 498, 499, 520, 524, 563, 568, 580, 585, 592, 596, 602, 607, 610, 616, 619, 622, 645, 646, 647, 648, 651, 654, 677, 678, 685, 687, 703, 711, 712, 717, 725, 726, 734, 735, 738, 751, 762, 763], "q = (1/2, 1/2, 1/2)": [84, 84, 96, 97, 103, 114, 119, 120, 123, 126, 127, 133, 134, 140, 145, 146, 148, 150, 154, 158, 159, 164, 170, 175, 184, 185, 186, 188, 194, 198, 204, 209, 216, 224, 227, 228, 236, 238, 245, 245, 250, 252, 254, 261, 280, 283, 285, 290, 294, 294, 305, 307, 315, 318, 323, 323, 326, 328, 333, 334, 339, 347, 353, 362, 369, 376, 377, 382, 395, 396, 410, 411, 427, 428, 430, 442, 447, 450, 458, 458, 488, 492, 520, 522, 526, 535, 566, 569, 576, 576, 585, 591, 593, 593, 606, 612, 620, 622, 643, 645, 648, 652, 654, 655, 677, 679, 692, 696, 698, 700, 705, 706, 723, 724, 734, 735, 739, 750, 769, 776]}, "dispersion_cm-1": {"(ζ, 0, 0)": {"ζ = 0": [0, 0, 0, 90, 110, 114, 120, 125, 131, 131, 135, 137, 145, 145, 146, 150, 151, 153, "…", 735, 750, 752, 760, 778], "ζ = 1/4*": [36, 51, 78, 95, 100, 112, 120, 127, 128, 134, 134, 138, 139, 140, 145, "…", 737, 741, 750, 769, 778], "ζ = 1/2": [68, 74, 90, 93, 105, 119, 123, 126, 128, 132, 132, 136, 140, 141, 142, "…", 738, 744, 744, 776, 776]}, "(0, ζ, 0)": {"ζ = 0": [0, 0, 0, 90, 110, 115, 120, 125, 132, 132, 135, 137, 145, 145, 146, 150, 151, 153, "…", 735, 749, 752, 754, 760], "ζ = 1/4*": [38, 49, 76, 94, 105, 112, 120, 123, 126, 130, 133, 136, 139, 143, 145, "…", 735, 742, 751, 759, 761], "ζ = 1/2": [74, 75, 90, 91, 102, 109, 124, 126, 129, 129, 133, 133, 137, 141, 145, "…", 735, 738, 751, 762, 763]}, "(0, 0, ζ)": {"ζ = 0": [0, 0, 0, 90, 110, 115, 120, 125, 132, 132, 135, 137, 145, 145, 146, 150, 151, 153, "…", 739, 749, 752, 760, 762], "ζ = 1/4*": [37, 44, 66, 92, 104, 108, 120, 121, 131, 134, 135, 141, 143, 145, 146, "…", 735, 747, 753, 758, 767], "ζ = 1/2": [71, 73, 80, 84, 100, 113, 122, 125, 126, 130, 137, 138, 143, 145, 147, "…", 734, 744, 752, 760, 770]}}, "density_of_states": {"bin_width_cm-1": 40, "percent_of_modes": [0, 1, 5, 10, 8, 7, 7, 8, 8, 5, 4, 5, 2, 2, 5, 5, 6, 5, 5, 1]}, "mean_frequency_cm-1": 385, "mean_frequency_by_element_cm-1": {"In": 181, "Ga": 244, "O": 484}, "debye_temperature_of_the_mean_frequency_K": 738, "widest_gap_cm-1": 0, "zero_point_energy_meV_per_atom": 71.5, "vibrational_free_energy_meV_per_atom": {"50 K": 71, "100 K": 70, "200 K": 63, "298 K": 48, "600 K": -32, "1000 K": -193}, "vibrational_entropy_J_per_K_mol_atoms": {"50 K": 0.8, "100 K": 3.8, "200 K": 11.1, "298 K": 17.7, "600 K": 32.3, "1000 K": 44.4}, "isochoric_heat_capacity_J_per_K_mol_atoms": {"50 K": 2.2, "100 K": 7.0, "200 K": 14.3, "298 K": 18.4, "600 K": 22.9, "1000 K": 24.2}, "isochoric_specific_heat_at_298_K_J_per_g_K": 0.464, "mean_on_site_force_constant_N_per_m": {"In": 303, "Ga": 323, "O": 252}, "rms_displacement_along_one_axis_at_298_K_Å": {"In": 0.066, "Ga": 0.065, "O": 0.074}, "rms_displacement_along_one_axis_at_0_K_Å": {"In": 0.033, "Ga": 0.036, "O": 0.053}, "rms_displacement_by_axis_at_298_K_Å": {"In": {"a": 0.062, "b": 0.065, "c": 0.065}, "Ga": {"a": 0.066, "b": 0.066, "c": 0.063}, "O": {"a": 0.075, "b": 0.075, "c": 0.073}}}, "ground_state": {"method": "r²SCAN", "program": "dft", "energy_above_hull_meV_per_atom": 7, "magnetic_order": "none"}, "notes_on_the_results": {"notes": ["The zone's boundary is listed only where a wave doubles the cell. The softest mode there has 48% of its kinetic energy on Ga, 33% on In and 19% on O, and moves the atoms mostly along b. In moves furthest.", "The spectrum has no gap wider than 6 cm⁻¹."]}, "run_times": {"this_property": ["r²SCAN single point, 541 runs: from 21 s (40 atoms, 4×4×4 k-mesh) to 2.6 min (80 atoms, 32 k-points) on 16 vCPUs, summing to 8.0 h.", "r²SCAN DFPT permittivity and Born charges with their ground state (40 atoms, 48 k-points, further k-points of its own for the field's response): 3.6 min on 16 vCPUs (AMD EPYC).", "phonopy, phonon spectrum and thermal properties from given force constants (40 atoms): 80 s on 4 vCPUs (Intel Xeon).", "phonopy, phonon density of states from given force constants (40 atoms): 9 s on 4 vCPUs (AMD EPYC).", "phonopy, phonon dispersion from given force constants (40 atoms): 2 s on 4 vCPUs (AMD EPYC).", "Together these used 130 vCPU-hours."]}}